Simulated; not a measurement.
{"material": "amorphous GeO₂", "defect": "interstitial Li", "method": "These results are calculated by density functional theory, in the hybrid HSE06 unless a key names another functional. The film is modelled by 6 periodic cells, with no surface, which were chosen from 11 for a low energy and a wide gap. First the learned potential PET-MAD-S 1.6 quenched them from the melt at about 60 K/ps, with springs to keep hot anions from pairing. r²SCAN then aged each by keeping whichever of over 100 local disturbances lowered it, and r²SCAN+rVV10 relaxed it to zero stress. Plain r²SCAN then relaxed its atoms once more. Each site is a random hollow of a cell. The film only relaxes about the defect, and isn't melted or annealed with it, so an impurity that was there during growth may be bonded otherwise. The search can move the defect by a bond or more, and to another place at each charge. Our plane-wave PAW DFT code relaxed each charge at fixed volume and spin, first in r²SCAN (500 eV) from distorted starts and from the neighbouring charges' structures, and then in HSE06 (450 eV) from the best of those, at the k-point (¼, ¼, ¼), with Γ too for the band edges. Spin–orbit coupling and zero-point motion are left out. Charged cells have Kumagai and Oba's correction, and vertical levels that of Gake et al., both in our own code, with the film's dielectric constants from perturbation theory in r²SCAN, at Γ in one to three of its cells.", "known_error": "In our tests, mostly on vacancies, H and main-group guests in oxides and nitrides, a site's thermodynamic level in HSE06 moved by 0.05 eV in VASP at the same structures (root mean square), by 0.2 in a cell four times as large, and by 0.2 with 60% more starts, which moved a mean of six sites by 0.1. Most hardly moved, and a few by 1 eV or more. Those starts moved HSE06's vertical levels by 0.4 eV, and formation energies in both HSE06 and r²SCAN by 0.2, apart from two sites in Si₃N₄. Where we compared them, HSE06's gaps of such cells lay from about 1.5 eV under measured ones (SiO₂ and AlN) to about 1 over (Nb₂O₅), so whether a level near an edge is in a real film's gap isn't settled.", "check_against_measurements": "In HSE06, eleven vertical levels in amorphous oxides were 0.9 eV from measured absorption, photoemission and detrapping energies (root mean square), which misses our bar of 0.6, though an absorption also has the attraction that these leave out. The error in a change was 1.2 eV, against 2.1 for predicting none. HSE06's thermodynamic levels in two silicate glasses failed against redox potentials in melts: under 80% of pairs were in order, and changes were worse than predicting none. A melt compensates each charge and these cells don't, and the errors follow the defect's charge, by about 1 eV for each unit.", "definitions": "A level is the Fermi level at which two relaxed charges are equal in energy, whatever barrier lies between them. A vertical level keeps the atoms of its first charge, and has no attraction between electron and hole. Each method's edges are its own highest filled and lowest empty levels of the same cell with nothing added. They can be tail states, and they and the film's own traps can lie on the miscoordinated atoms that a fast quench leaves. U is the level at which a charge gains an electron less that at which it loses one. It is given only at sites where every carrier is on or beside the defect, and the spin on the Li changes in both steps with no bond between anions made or broken, so its mean needn't be the difference of the mean levels. A carrier counts as spread if under about half of it lies in a sphere of 15 atoms' volume. So small a cell can't hold a shallow, hydrogen-like state. A state with no unpaired electron is spin-restricted. Each method has its own state of each charge, which is the lowest that it found, except that one with a spread carrier has to be 0.7 eV lower to count, and one with a carrier trapped elsewhere 0.5 eV. Charges that weren't tried can be lower, as the film itself can trap further carriers. A bond is any contact within 0.45 Å of the covalent radii's sum that no third atom bridges at over 80°. Formation energies have the Fermi level at the method's own valence edge, and exchange atoms with bcc Li. They leave out what the glass itself gained, where undoing the defect shows a gain. If the Li held all the change, its formal valence would be the charge. An atom's spin or share is that in its Voronoi cell.", "charges_tried": ["+1", "0"], "site": "6 of 6", "place_angstrom": [9.5, 10.21, 9.51], "the_host_cells_atoms_by_number_of_bonds_in_r2scan": {"Ge": {"4": 36}, "O": {"2": 72}}, "structure_before_relaxing_made_from_the_r2scan_host": {"lattice_angstrom": [[12.216, -0.336, -0.375], [-0.352, 12.298, 0.174], [-0.378, 0.186, 11.481]], "positions_angstrom": {"Ge1": [4.86, 0.44, 0.19], "Ge2": [6.83, 8.52, 10.1], "Ge3": [-0.54, 3.35, 10.43], "Ge4": [0.73, 9.36, 10.86], "Ge5": [4.32, 2.21, 8.97], "Ge6": [9.07, 8.0, 1.31], "Ge7": [1.39, 0.42, 5.83], "Ge8": [5.92, 10.61, 8.27], "Ge9": [1.84, 3.31, 5.37], "Ge10": [2.24, 6.26, 4.77], "Ge11": [1.4, 2.48, 8.1], "Ge12": [11.34, 9.26, 7.46], "Ge13": [0.03, 0.58, 3.05], "Ge14": [2.13, 7.08, 8.0], "Ge15": [7.05, 9.04, 5.98], "Ge16": [1.27, 8.75, 3.51], "Ge17": [6.58, 1.39, 7.22], "Ge18": [6.08, 2.75, 1.65], "Ge19": [10.29, 5.98, 3.48], "Ge20": [3.29, 4.46, 1.14], "Ge21": [4.14, 5.23, 9.86], "Ge22": [1.81, 9.72, 6.42], "Ge23": [4.03, 10.02, 10.54], "Ge24": [-0.35, 6.58, 10.3], "Ge25": [3.63, 7.49, 2.4], "Ge26": [1.88, 1.79, 1.03], "Ge27": [6.91, 4.95, 11.27], "Ge28": [7.38, 5.02, 2.96], "Ge29": [11.21, 3.07, 3.67], "Ge30": [9.01, 1.97, 5.55], "Ge31": [6.43, 7.96, 3.19], "Ge32": [9.42, 6.96, 6.29], "Ge33": [11.46, 10.01, 1.29], "Ge34": [9.22, 1.82, 8.48], "Ge35": [9.28, 11.52, 6.87], "Ge36": [8.71, 6.24, 9.04], "O37": [11.63, 1.87, 2.5], "O38": [2.03, 3.4, 1.7], "O39": [2.29, 3.55, 7.04], "O40": [2.88, 4.55, 10.86], "O41": [0.54, 10.41, 0.48], "O42": [0.18, 3.42, 8.85], "O43": [-0.02, 9.72, 9.33], "O44": [9.75, 2.62, 7.01], "O45": [10.88, 11.55, 1.84], "O46": [1.59, 0.6, 2.27], "O47": [3.52, 6.52, 8.88], "O48": [2.37, 8.69, 2.14], "O49": [0.56, 1.89, -0.12], "O50": [5.15, 1.23, 10.16], "O51": [9.58, 0.33, 5.34], "O52": [1.99, 6.26, 6.47], "O53": [7.41, 7.42, 8.84], "O54": [8.11, 7.6, -0.08], "O55": [2.33, 1.67, 4.97], "O56": [-0.35, 4.98, 11.04], "O57": [7.47, 2.04, 8.59], "O58": [10.27, 6.95, 2.03], "O59": [6.99, 3.31, 3.04], "O60": [6.51, 3.29, 11.62], "O61": [4.78, 3.91, 1.82], "O62": [9.41, 0.08, 8.22], "O63": [2.63, 1.84, 9.15], "O64": [5.15, 8.23, 2.01], "O65": [6.4, 11.95, 7.29], "O66": [4.89, 1.72, 7.39], "O67": [8.73, 5.37, 3.98], "O68": [9.08, 5.65, 7.42], "O69": [2.01, 11.43, 6.69], "O70": [8.31, 10.18, 6.35], "O71": [6.22, 6.23, 3.46], "O72": [10.04, 9.28, 0.63], "O73": [10.02, 8.15, 7.45], "O74": [4.78, 3.89, 8.95], "O75": [5.81, 9.23, 7.19], "O76": [5.75, 1.04, 1.59], "O77": [2.24, 9.49, 4.76], "O78": [9.56, 2.81, 4.15], "O79": [-0.15, 12.2, 4.83], "O80": [3.34, 1.26, 0.28], "O81": [10.88, 10.87, 7.05], "O82": [10.2, 6.75, 9.81], "O83": [3.65, 7.04, 4.11], "O84": [11.3, 4.65, 2.97], "O85": [0.3, 7.75, 11.42], "O86": [0.6, 6.76, 8.8], "O87": [2.43, 4.57, 4.33], "O88": [7.99, 8.47, 2.6], "O89": [8.1, 4.91, 10.01], "O90": [4.17, 11.19, 11.86], "O91": [10.01, 2.49, 9.87], "O92": [5.13, 8.65, 10.6], "O93": [2.62, 8.74, 7.64], "O94": [0.89, 7.09, 3.99], "O95": [7.26, 2.0, 5.72], "O96": [0.08, 3.34, 5.4], "O97": [2.45, 9.33, 10.61], "O98": [4.36, 10.87, 9.03], "O99": [10.63, 6.73, 5.05], "O100": [-0.19, 9.58, 3.14], "O101": [7.88, 5.41, 1.32], "O102": [7.87, 7.52, 5.71], "O103": [6.14, 9.1, 4.48], "O104": [7.12, 10.16, 9.5], "O105": [0.17, 9.12, 6.52], "O106": [5.48, 5.87, 10.8], "O107": [0.64, 1.18, 7.22], "O108": [3.06, 6.14, 1.46], "Li109": [9.5, 10.21, 9.51]}}, "gap_in_hse06_ev": 5.16, "gap_in_r2scan_ev": 3.88, "levels": [{"charges": "+1/0", "above_valence_edge_in_hse06_ev": 4.98, "below_conduction_edge_in_hse06_ev": 0.18, "above_valence_edge_in_r2scan_ev": 3.94, "notes_on_hse06": ["Here a carrier lies mainly on the film's atoms beyond the defect's first neighbours at charge 0, in a trap that the film has anyway or that the defect made."]}], "states_in_hse06": [{"charge": "+1", "unpaired_electrons": 0, "lowest_of_the_charges_tried_at_fermi_levels": "below 4.98 eV", "formation_energy_in_r2scan_ev": -4.93, "correction_included_in_hse06_ev": 0.37, "bonds_of_the_added_Li": "O at 1.90, O at 1.95 Å", "unpaired_electrons_tried_in_either_method": [0], "starts": {"HSE06": 1, "r²SCAN": 8}, "largest_force_ev_per_angstrom": 0.017, "relaxed_positions_of_atoms_that_moved_over_0.15_angstrom": {"O37": [11.48, 1.86, 2.54], "O38": [2.26, 3.31, 1.63], "O44": [9.72, 2.57, 7.14], "O51": [9.52, 0.35, 5.49], "O60": [6.68, 3.25, 11.65], "O61": [4.94, 4.04, 1.64], "O62": [9.34, 0.02, 8.41], "O78": [9.54, 2.87, 4.29], "O80": [3.16, 0.78, 0.27], "O81": [10.8, 10.9, 7.31], "O90": [4.42, 11.17, 11.86], "O91": [9.99, 2.41, 10.0], "O105": [0.14, 9.27, 6.49], "O106": [5.61, 5.84, 10.69], "Li109": [8.7, 11.08, 10.05]}}, {"charge": "0", "unpaired_electrons": 1, "carriers": "some trapped elsewhere in the film", "lowest_of_the_charges_tried_at_fermi_levels": "above 4.98 eV", "formation_energy_in_r2scan_ev": -1.0, "bonds_of_the_added_Li": "O at 1.81, O at 1.93 Å", "atoms_with_most_spin": [{"atom": "Ge35", "spin": 0.44, "from_the_added_atom_angstrom": 3.1, "bonds": "O at 1.77, O at 1.79, O at 1.85, O at 2.25 Å"}, {"atom": "O70", "spin": 0.15, "from_the_added_atom_angstrom": 4.5, "bonds": "Ge at 1.72, Ge at 1.85 Å"}, {"atom": "O62", "spin": 0.12, "from_the_added_atom_angstrom": 1.8, "bonds": "Ge at 1.73, Li at 1.81, Ge at 2.25 Å"}], "other_minima": [{"uncorrected_energy_over_this_in_hse06_ev": 0.16, "unpaired_electrons": 1, "carriers": "some spread over the cell"}], "unpaired_electrons_tried_in_either_method": [1], "starts": {"HSE06": 3, "r²SCAN": 14}, "largest_force_ev_per_angstrom": 0.03, "relaxed_positions_of_atoms_that_moved_over_0.15_angstrom": {"Ge15": [7.09, 9.07, 5.77], "Ge17": [6.63, 1.43, 7.37], "Ge30": [9.07, 2.04, 5.83], "Ge34": [9.26, 1.82, 8.78], "Ge35": [9.11, 11.36, 6.91], "O37": [11.44, 1.86, 2.61], "O38": [2.3, 3.23, 1.68], "O44": [9.74, 2.66, 7.31], "O46": [1.51, 0.65, 2.41], "O50": [5.07, 1.32, 10.28], "O51": [9.6, 0.42, 5.61], "O56": [-0.2, 5.04, 11.12], "O57": [7.48, 1.99, 8.79], "O60": [6.66, 3.21, 11.62], "O61": [4.95, 4.0, 1.64], "O62": [9.59, 0.13, 8.71], "O64": [5.09, 8.12, 1.9], "O65": [6.55, 12.0, 7.38], "O66": [4.91, 1.61, 7.49], "O70": [8.35, 10.24, 5.64], "O75": [6.01, 9.28, 7.15], "O78": [9.57, 2.94, 4.45], "O80": [3.13, 0.69, 0.3], "O90": [4.42, 11.13, 11.82], "O91": [10.01, 2.68, 10.11], "O95": [7.31, 2.13, 5.93], "O97": [2.43, 9.52, 10.57], "O103": [5.99, 8.97, 4.42], "Li109": [8.76, 11.1, 10.02]}}]}